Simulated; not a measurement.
{"formula": "Sc2NSe", "space_group": "R-3m", "property": "electric field gradients and quadrupole couplings", "method": {"name": "r²SCAN", "program": "dft", "known_error": "In our tests on 74 crystals, 83 quadrupole couplings of various elements lay typically 10% from the measured ones, and within 25% four times in five, though small ones can be far off."}, "notes": ["The gradients are for atoms at rest. Vzz is the tensor's principal value of largest size. A coupling is the size of eQVzz/h, for the isotope's tabulated quadrupole moment Q (Stone, IAEA, INDC(NDS)-0833, 2021)."], "caution": "Some of these results are doubtful; see the notes after them.", "structure": {"cell": {"a": 3.43, "c": 18.129}, "sites": [["Sc", "6c", 0, 0, 0.269], ["N", "3a", 0, 0, 0], ["Se", "3b", 0, 0, 0.5]], "relaxed_in": "r²SCAN", "starting_structure": "a guess, made by putting other elements into a known structure and scaling its cell"}, "values": {"sites": {"Sc": {"Vzz_1e21_V_per_m2": 0.64, "asymmetry": 0.0, "Vzz_axis": "along c", "isotope": "45Sc", "quadrupole_coupling_size_MHz": 3.39, "highest_NQR_line_MHz": 0.726}, "N": {"Vzz_1e21_V_per_m2": -0.23, "asymmetry": 0.0, "isotope": "14N", "quadrupole_coupling_size_MHz": 0.112, "highest_NQR_line_MHz": 0.084}, "Se": {"Vzz_1e21_V_per_m2": 8.04, "asymmetry": 0.0}}}, "ground_state": {"method": "r²SCAN", "program": "dft", "energy_above_hull_meV_per_atom": 103, "magnetic_order": "none"}, "notes_on_the_results": {"notes": ["At N and Se, a coarser mesh of k-points may change the gradient by up to a quarter, or by 0.04 × 10²¹ V/m² where it is small."]}, "run_times": {"this_property": ["r²SCAN single point with electric field gradients (4 atoms, 19,652 k-points): 18 s on 16 vCPUs (AMD EPYC).", "r²SCAN single point with electric field gradients (4 atoms, 6,912 k-points): 23 s on 4 vCPUs (AMD EPYC).", "Together these used 6.3 vCPU-minutes."]}}